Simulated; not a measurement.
{"formula": "KBiTe2O8", "space_group": "C2/c", "property": "relaxed structure and formation energy", "method": {"name": "r²SCAN", "program": "dft", "known_error": "On oxides and halides in our tests, it missed measured formation enthalpies by 0.07 eV per atom and volumes by 1% on average. Its competing phases and elements may have used any of our builds. Put on one zero, their energies agreed within 0.13 meV per atom in nine of ten, but about one magnetic run in fifty ended in another state."}, "notes": ["A learned potential took the relaxation's first steps, and DFT finished it. No distortion of lower symmetry was looked for, except any that an order of spins or orbitals brings, so the crystal may be unstable against one.", "The values with spin–orbit coupling rest on a further run, with no atom moved. All the others leave it out. In our tests on four compounds of Pb, formation energies lay 0.12 eV per atom below measured enthalpies on average without the coupling, and 0.03 below with it.", "The hull is built from a list of measured and predicted phases of these elements, in the same method. Most of those were relaxed by a learned potential and then loosely by DFT, which in a few left the potential's cell as it was.", "Without spin–orbit coupling, which lowers free atoms of Tl, Pb, Bi and Po, the cohesive energy is too high.", "A label such as O1 counts that element's sites, in the structure's order.", "The formation energy is relative to bcc K, rhombohedral Bi, trigonal Te and O₂ molecules.", "Our list of phases has no other structure of this formula, so none was compared.", "With spin–orbit coupling a gap in r²SCAN is usually too narrow, so it needn't be nearer the real one than the gap without."], "structure": {"cell": {"a": 10.723, "b": 11.182, "c": 7.317, "beta": 130.04}, "sites": [["K", "4e", 0, 0.2131, 0.25], ["Bi", "4e", 0, 0.8008, 0.25], ["Te", "8f", 0.19, 0.4903, 0.695], ["O", "8f", 0.0194, 0.3943, 0.9731], ["O", "8f", 0.129, 0.087, 0.6756], ["O", "8f", 0.1871, 0.4363, 0.4372], ["O", "8f", 0.2117, 0.1526, 0.1422]], "relaxed_in": "r²SCAN", "before_relaxation": {"source": "a guess, made by putting other elements into another crystal's structure, and relaxing or resizing it with learned potentials", "space_group": "C2/c", "cell": {"a": 10.768, "b": 11.141, "c": 7.331, "beta": 130.15}, "sites": [["K", "4e", 0, 0.2123, 0.25], ["Bi", "4e", 0, 0.7989, 0.25], ["Te", "8f", 0.191, 0.4905, 0.6967], ["O", "8f", 0.0194, 0.3939, 0.9717], ["O", "8f", 0.1275, 0.0875, 0.6726], ["O", "8f", 0.1869, 0.4344, 0.4377], ["O", "8f", 0.2125, 0.1541, 0.1406]]}}, "values": {"formation_energy_eV_per_atom": -1.296, "energy_above_hull_meV_per_atom": 0, "cohesive_energy_eV_per_atom": 3.83, "band_gap_eV": 2.47, "gap_is_direct": false, "least_direct_gap_eV": 2.83, "density_g_per_cm3": 6.24, "volume_Å3_per_atom": 13.99, "magnetic_order": "none", "formation_energy_with_spin_orbit_eV_per_atom": -1.24, "band_gap_with_spin_orbit_eV": 2.34, "least_direct_gap_with_spin_orbit_eV": 2.72, "dimensions_of_bonding": 3, "is_polar": false, "nearest_neighbours_Å": {"Te–O": 1.86, "Bi–O": 2.18, "K–O": 2.84}, "neighbours": {"K": "10 O at 2.84 to 3.07 Å", "Bi": "6 O (2 at 2.18, 2 at 2.30 and 2 at 2.65 Å) [2 more O at 3.13 Å]", "Te": "6 O at 1.86 to 2.04 Å [TeO₆ octahedron, angles 77 to 101°]", "O1": "2 Te at 1.96 and 2.04 Å (103° apart), 1 Bi at 2.65 Å and 1 K at 2.97 Å", "O2 and O4": "1 Te at 1.86 Å, 1 Bi at 2.18 to 2.30 Å (Te–O–Bi 134 to 146°) and 1 K at 2.84 to 2.92 Å", "O3": "2 Te at 1.96 and 1.97 Å (137° apart) and 2 K at 2.93 and 3.07 Å"}, "shortest_distances_of_other_pairs_Å": {"K–Bi": 3.66}, "lowest_mixture_of_other_formulas": [{"formula": "KTe2O6", "space_group": "C2/m", "share_of_atoms": 0.375, "formation_energy_eV_per_atom": -1.263, "structure_is_from": "the Materials Project"}, {"formula": "Bi2TeO6", "space_group": "P2_1/c", "share_of_atoms": 0.375, "formation_energy_eV_per_atom": -1.263, "structure_is_from": "our own calculations"}, {"formula": "K2Te2O7", "space_group": "Imma", "share_of_atoms": 0.229, "formation_energy_eV_per_atom": -1.363, "structure_is_by_analogy": true}, {"formula": "O2", "space_group": "C2/m", "share_of_atoms": 0.021, "formation_energy_eV_per_atom": -0.028, "structure_is_from": "the Materials Project"}], "energy_above_that_mixture_meV_per_atom": -36}, "notes_on_the_results": {"notes": ["Through its 6 O, Bi shares corners with 8 Te. Through its 6 O, Te shares an edge with 1 Te, and corners with 4 Bi and 2 Te (Te–O–Te 137°). That count leaves out K.", "The relaxed crystal is itself among the listed phases, one built by analogy with a form of KBiW₂O₈.", "No moments survive from a start with parallel spins.", "The band gap is indirect, from Γ to a point near k = (0.11, 1, 0.1). The least direct gap lies at a point near k = (0.86, 0, −0.12). Here k is in the reciprocal axes of the conventional cell.", "Without spin–orbit coupling, a wide gap in r²SCAN of an oxide of Bi is typically within about 10% of the measured edge of absorption."]}, "run_times": {"relaxation_and_ground_state": ["The learned potential PET-MAD, first guess at the structure, which DFT may not use (24 atoms): 13 s on 4 vCPUs (AMD EPYC).", "r²SCAN single point, 2 runs (24 atoms, 3×3×3 k-mesh): 25 s and 48 s (spin-polarised) on 4 vCPUs (Intel Xeon).", "r²SCAN single point (24 atoms, 5×5×5 k-mesh): 24 s on 16 vCPUs (Intel Xeon).", "r²SCAN relaxation (24 atoms, 3×3×3 k-mesh, 7 steps): 16 s on 16 vCPUs (Intel Xeon).", "r²SCAN single point with band energies, 3 runs (24 atoms, 32 k-points): from 9 s (bands at 33 k-points) to 15 s (bands at 74 k-points) on 16 vCPUs (Intel Xeon), summing to 33 s.", "r²SCAN+SOC single point with band energies, 2 runs (24 atoms, 3×3×3 k-mesh): 23 s (bands at 13 k-points) and 29 s (with a search for the band edges over many further k-points) on 16 vCPUs (Intel Xeon).", "Together these used 39 vCPU-minutes."]}}